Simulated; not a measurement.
{"material": "amorphous Hf₇₆Ti₂₄ oxide", "family": "amorphous high-κ oxides", "design": {"base": "Hf", "second": "Ti", "second_percent": 24, "third": null, "third_percent": 0, "fourth": null, "fourth_percent": 0, "nitrogen": 0}, "nominal_atomic_percent": {"Hf": 25.33, "O": 66.67, "Ti": 8.0}, "method": "One cell of this glass, which learned potentials quenched from the melt and DFT then relaxed. One cell's values scatter about the glass's. Springs kept the hot anions from pairing. So fast a quench leaves more disorder than a real glass has, and the composition may really crystallise or unmix. VASP then calculated the cells in r²SCAN+rVV10 at one k-point, without spin. A cell counts as relaxed if no force is over 0.15 eV/Å. A learned potential proposes how the ions follow a strain or a field, and directions in which it slides are pinned. That can leave one cell's modulus a fifth too high. The moduli are Voigt's averages, an upper bound. Neighbours are counted within 1.32 times the cation's usual distance to its three nearest anions, and their means are over the cations. The mean bond length averages each kind of bond's median. The formation energy is from the elements' crystals and molecules, whose runs had their own cutoff and k-meshes, with no correction. The electrons' responses are plain r²SCAN's. The spectrum is of independent electrons on a finer mesh, with the empty bands raised by HSE06's shift. Tauc's line is fitted where α is 30,000 to 200,000 per cm, and no gap is given where it ends well below the cells' lowest transitions. The index is at 633 nm, from ε∞ in a finite field, with that spectrum's dispersion.", "check_against_measurements": {"summary": "Against measurements on dense films and bulk glasses of oxides and oxynitrides, this method's mean error, and its root-mean-square error in a change, were: density 1% low and 5% (45 cases); Young's modulus 18% low and 21% (29 cases); index 1% high and 3% (34 cases); dielectric constant κ 3% low and 37% (76 cases); Tauc gap 13% low and 23% (31 cases, and 1 with no value). Over amorphous materials of all sorts, they were 1% high and 2% for 50 bond lengths, and 1% high and 13% for 53 coordination numbers. No formation energy or thermal conductivity was compared.", "properties": {"density": {"bar": "met", "least_change_taken_as_resolved": "12%"}, "Young's modulus": {"bar": "missed, with an error in a change of 21% (23% among films), against a bar of 11% and 64% for predicting no change", "least_change_taken_as_resolved": "26%"}, "refractive index": {"bar": "missed, with an error in a change of 4.1% among films, against a bar of 3.5% and 19% for predicting no change", "least_change_taken_as_resolved": "7%"}, "dielectric constant κ": {"bar": "missed, with an error in a change of 37% (45% among films), against a bar of 15% and 90% for predicting no change", "least_change_taken_as_resolved": "57%"}, "Tauc gap": {"bar": "missed, with an error in a change of 23%, against a bar of 9% and 39% for predicting no change", "least_change_taken_as_resolved": "26%"}, "mean bond length": {"bar": "missed, with an error in a change of 2.7% among films, against a bar of 2% and 22% for predicting no change", "least_change_taken_as_resolved": "4%"}, "mean coordination number": {"bar": "missed, with an error in a change of 13% (15% among films), against a bar of 10% and 69% for predicting no change", "least_change_taken_as_resolved": "17%"}}}, "atoms_in_the_cell": {"Hf": 25, "O": 66, "Ti": 8}, "density_g_per_cm3": 8.154, "youngs_modulus_gpa": 138.425, "mean_coordination": 6.212, "mean_bond_length_angstrom": 2.067, "formation_energy_ev_per_atom": -3.62, "static_dielectric_constant": 20.155, "refractive_index": 2.149, "tauc_gap_ev": 4.446, "bulk_modulus_gpa": 120.69, "shear_modulus_gpa": 52.881, "electronic_dielectric_constant": 4.455, "hse06_gap_between_levels_at_gamma_ev": 4.429, "failures": [], "structure_from_the_learned_potential": {"cubic_cell_side_angstrom": 10.66, "positions_angstrom": {"Hf": [[5.195, 4.501, 2.462], [3.511, 9.459, 0.698], [9.098, 0.922, 5.075], [1.005, 10.625, 9.111], [4.951, 0.043, 8.858], [0.412, 8.445, 5.984], [10.321, 6.343, 0.366], [8.113, 4.882, 6.21], [3.288, 2.841, 7.631], [7.549, 2.069, 2.038], [3.15, 4.273, 4.649], [1.929, 6.831, 2.628], [10.479, 2.649, 7.198], [6.81, 9.567, 2.749], [5.42, 7.0, 4.712], [3.082, 8.03, 7.769], [1.844, 0.792, 5.319], [3.475, 5.855, 10.47], [8.082, 5.956, 2.526], [10.38, 3.858, 3.599], [0.782, 5.652, 7.987], [7.156, 2.124, 7.462], [10.117, 9.08, 2.959], [8.274, 4.09, 9.928], [5.204, 5.596, 7.486]], "O": [[9.741, 10.45, 9.67], [8.429, 10.085, 3.836], [3.389, 0.85, 1.267], [7.671, 0.015, 1.18], [4.915, 9.506, 7.201], [1.571, 10.099, 0.299], [4.268, 4.309, 8.852], [1.469, 3.736, 8.045], [6.15, 6.564, 2.829], [5.226, 4.991, 0.489], [8.979, 2.229, 3.434], [10.516, 0.174, 2.1], [10.054, 4.756, 6.822], [5.074, 4.998, 4.532], [7.195, 4.091, 2.506], [2.385, 9.412, 5.624], [3.328, 5.297, 2.645], [2.961, 3.767, 0.173], [4.099, 2.927, 3.385], [5.5, 2.515, 1.361], [0.271, 2.289, 5.155], [0.072, 10.221, 4.836], [3.491, 7.449, 3.993], [6.513, 3.117, 9.448], [1.709, 1.258, 7.544], [7.225, 0.594, 5.988], [8.804, 5.184, 4.337], [7.766, 8.521, 9.402], [10.126, 6.935, 9.05], [1.089, 9.085, 7.842], [0.409, 7.65, 4.094], [3.587, 4.646, 6.609], [3.336, 7.465, 1.016], [1.301, 4.938, 4.193], [8.513, 2.834, 5.978], [8.88, 2.876, 8.449], [8.636, 2.707, 0.569], [2.088, 9.032, 2.646], [0.863, 2.9, 2.061], [6.225, 0.866, 3.218], [4.099, 0.355, 4.727], [10.025, 5.219, 2.149], [8.31, 5.848, 0.448], [1.04, 1.842, 10.386], [8.333, 8.041, 2.466], [6.408, 3.927, 6.896], [4.278, 7.081, 6.421], [7.802, 5.651, 8.315], [3.188, 9.629, 9.161], [1.518, 5.644, 0.842], [0.223, 7.838, 1.492], [9.783, 0.79, 7.013], [9.261, 7.853, 6.676], [2.846, 2.526, 5.648], [10.466, 4.512, 9.939], [2.225, 0.877, 3.361], [4.649, 9.644, 2.5], [7.005, 0.532, 8.848], [4.579, 6.92, 8.935], [5.1, 1.461, 7.125], [5.347, 9.817, 10.576], [6.763, 6.448, 6.13], [2.156, 6.645, 9.089], [4.005, 1.776, 9.37], [5.925, 9.022, 4.638], [1.552, 6.875, 6.616]], "Ti": [[8.038, 10.223, 10.031], [5.524, 10.546, 5.829], [8.522, 7.361, 8.256], [1.167, 3.562, 0.357], [1.344, 0.933, 1.561], [3.327, 9.261, 3.9], [4.889, 3.163, 10.329], [4.325, 1.219, 2.807]]}}, "structure_relaxed_by_dft": {"cubic_cell_side_angstrom": 10.632, "positions_angstrom": {"Hf": [[5.193, 4.489, 2.46], [3.486, 9.427, 0.713], [9.069, 0.921, 5.054], [1.025, 10.594, 9.082], [4.943, 0.024, 8.846], [0.391, 8.423, 5.975], [10.304, 6.351, 0.344], [8.092, 4.854, 6.19], [3.293, 2.827, 7.609], [7.525, 2.061, 2.022], [3.154, 4.278, 4.647], [1.877, 6.761, 2.65], [10.461, 2.644, 7.172], [6.787, 9.528, 2.72], [5.417, 6.981, 4.703], [3.057, 7.997, 7.752], [1.849, 0.797, 5.305], [3.464, 5.837, 10.472], [8.072, 5.948, 2.512], [10.353, 3.842, 3.574], [0.785, 5.622, 7.961], [7.133, 2.12, 7.452], [10.104, 9.066, 2.949], [8.252, 4.083, 9.903], [5.198, 5.595, 7.482]], "O": [[9.727, 10.414, 9.652], [8.402, 10.061, 3.815], [3.369, 0.859, 1.259], [7.655, 0.026, 1.182], [4.934, 9.47, 7.183], [1.56, 10.073, 0.31], [4.263, 4.292, 8.833], [1.469, 3.713, 8.036], [6.135, 6.549, 2.818], [5.22, 4.974, 0.483], [8.952, 2.229, 3.424], [10.488, 0.2, 2.104], [10.035, 4.746, 6.786], [5.072, 4.981, 4.524], [7.195, 4.082, 2.47], [2.376, 9.376, 5.62], [3.329, 5.27, 2.609], [2.947, 3.747, 0.16], [4.108, 2.923, 3.397], [5.485, 2.502, 1.357], [0.28, 2.307, 5.13], [0.077, 10.194, 4.826], [3.465, 7.379, 3.995], [6.502, 3.103, 9.417], [1.739, 1.24, 7.507], [7.215, 0.585, 5.985], [8.778, 5.141, 4.312], [7.741, 8.498, 9.409], [10.093, 6.932, 9.004], [1.072, 9.043, 7.826], [0.382, 7.61, 4.096], [3.575, 4.644, 6.607], [3.293, 7.448, 1.037], [1.311, 4.956, 4.141], [8.495, 2.812, 5.966], [8.853, 2.887, 8.409], [8.646, 2.691, 0.562], [2.047, 9.013, 2.692], [0.848, 2.908, 2.027], [6.202, 0.86, 3.213], [4.069, 0.34, 4.711], [10.025, 5.241, 2.142], [8.302, 5.836, 0.444], [1.03, 1.836, 10.314], [8.312, 8.029, 2.435], [6.381, 3.916, 6.877], [4.274, 7.071, 6.409], [7.79, 5.625, 8.291], [3.166, 9.609, 9.133], [1.508, 5.619, 0.84], [0.235, 7.831, 1.488], [9.79, 0.776, 6.999], [9.197, 7.855, 6.645], [2.843, 2.533, 5.63], [10.437, 4.527, 9.876], [2.203, 0.936, 3.347], [4.618, 9.607, 2.502], [6.988, 0.53, 8.834], [4.548, 6.905, 8.931], [5.072, 1.447, 7.103], [5.329, 9.785, 10.573], [6.746, 6.421, 6.117], [2.136, 6.613, 9.078], [4.0, 1.755, 9.355], [5.905, 8.996, 4.622], [1.547, 6.859, 6.594]], "Ti": [[8.028, 10.203, 10.018], [5.511, 10.524, 5.814], [8.482, 7.352, 8.234], [1.152, 3.555, 0.313], [1.338, 0.96, 1.551], [3.315, 9.184, 3.91], [4.873, 3.148, 10.298], [4.3, 1.215, 2.816]]}}, "run_times": ["melt and quench on the learned potential PET-MAD-S 1.6, 6 runs (99 to 102 atoms): 7,984 to 8,652 s each on 4 vCPUs (AMD EPYC).", "r²SCAN+rVV10 relaxation in VASP, 6 runs (99 to 102 atoms): 374 to 1,021 s each on 16 vCPUs (AMD EPYC, Intel Xeon).", "r²SCAN response to a field in VASP, 4 runs (99 to 102 atoms): 956 to 2,204 s each on 16 vCPUs (AMD EPYC, Intel Xeon).", "r²SCAN+rVV10 force constants in VASP, 4 runs (99 to 102 atoms): 740 to 1,747 s each on 16 vCPUs (AMD EPYC, Intel Xeon).", "r²SCAN+rVV10 elastic constants in VASP, 6 runs (99 to 102 atoms): 1,173 to 2,458 s each on 16 vCPUs (AMD EPYC, Intel Xeon).", "HSE06 levels in VASP, 4 runs (99 to 102 atoms): 217 to 333 s each on 16 vCPUs (AMD EPYC, Intel Xeon).", "r²SCAN optical spectrum in VASP, 4 runs (99 to 102 atoms): 573 to 1,189 s each on 16 vCPUs (AMD EPYC, Intel Xeon)."]}